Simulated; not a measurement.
{"formula": "HgCl", "space_group": "I4/mmm", "property": "the optical frequencies, with the atoms that move in each", "method": {"name": "lattice dynamics at Γ, starting from the crystal as relaxed in MS2", "program": "VASP 6.6.1", "run_in": "MS2", "as_run": ["VASP calculated the vibrations at Γ from displacements in MS2, for the relaxed crystal."], "in_general": "The harmonic frequencies at the zone centre of the primitive cell are calculated in the ground state's own method and magnetic order, for a metal or an insulator. They leave out the longitudinal shift, anharmonicity and the rest of the zone, so they can't show that a crystal is stable. Against 15 or more crystals' measurements, r²SCAN's and HSE06's highest frequency was typically 2 or 3% off, more if soft. Our DFT code gives the force constants, or VASP the forces on displaced atoms, from which our own scripts take them. The scripts impose the crystal's symmetry and the acoustic sum rule, and find the modes."}, "notes": ["VASP calculated the vibrations at Γ from displacements in MS2, for the relaxed crystal."], "values": {"lowest_optical_vibration_at_Γ_in_cm⁻¹": 39, "highest_vibration_at_Γ_without_the_longitudinal_shift_in_cm⁻¹": 275}, "structure": {"cell": {"a": 4.545, "c": 10.981}, "sites": [["Hg", "4e", 0, 0, 0.1162], ["Cl", "4e", 0, 0, 0.3374]], "relaxed_in": "MS2", "starting_structure": "a measured one from the Crystallography Open Database"}, "notes_on_the_results": {"notes": ["Optical vibrations at Γ in cm⁻¹, each with the element that has the largest share of its kinetic energy: 39 (×2, 97% Hg), 60 (×2, 85% Cl), 126 (×2, 97% Cl), 160 (71% Hg), 238 (85% Cl), 275 (71% Cl). In a polar crystal these are the transverse frequencies.", "Each element's frequency in cm⁻¹, if one of its atoms moved in every primitive cell, all in step, with the other atoms held, as a root mean square over sites and directions: Hg 95 and Cl 156. The root mean square of all the frequencies at Γ, with the three acoustic ones as zero, is 129 cm⁻¹."]}, "run_times": {"this_calculation": ["VASP, MS2 forces in one displaced cell for Γ phonons, 6 runs (4 atoms, 75 k-points): 22 to 56 s each on 16 vCPUs, summing to 3.4 min."]}}